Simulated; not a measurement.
{"material": "Fm-3m Pd(110) on P4/mbm Nb₃Si₂(110)", "family": "joints between two conductors", "design": {"substrate": "Nb3Si2", "film": "Pd", "fit": 1}, "method": "One abrupt interface between two stoichiometric slabs in vacuum, at 0 K, with the film strained to the substrate. Each crystal was relaxed beforehand in r²SCAN+rVV10 in VASP. The learned potential PET-MAD ranked its faces and endings, and with D3 chose the arrangement, and but for a ferromagnet set the film's thinning and inner displacements and each slab's far face, which DFT holds as they are. r²SCAN+rVV10 in our DFT code (PAW, 480 eV, dipole correction) relaxed up to 6 Å on each side of the interface, and the same atoms of each slab alone, for up to three pairs of endings. The values are those of the pair with the highest work of separation less what its two cuts cost in the potential.", "check_against_measurements": {"summary": "The works were compared with published values for 30 pairs. The 6 pairs of solid elements, whose values rest on estimated surface energies, were 0.27 J/m² off (root mean square), but the 24 of a metal on a carbide, nitride or boride, mostly measured as liquid drops and then raised by 28% (the median by which the solid metals' calculated surface energies exceed their liquids' measured surface tensions), were 1.3 J/m² too high on average, and their differences hardly beat predicting none (1.15 against 1.26 J/m²). The work functions of 41 faces, nearly all of elements, were 0.31 eV off, and 0.11 eV too low on average. Works between other compounds, and the distance, are unchecked. About a fifth of the library was added after this comparison: most of its magnets, ordered alloys and semimetals, every crystal of over 24 atoms, and those with Pr, Nd or a noble gas.", "properties": {"work of separation": {"bar": "missed, with an error in a change of 1.18 J/m², against a bar of 0.45 and 1.44 for predicting no change", "least_change_taken_as_resolved": "1.45 J/m²"}, "contact potential": {"bar": "missed, with an error in a change of 0.41 eV, against a bar of 0.30 and 0.82 for predicting no change", "least_change_taken_as_resolved": "0.45 eV"}}}, "known_limit": "Where a line on other endings gives only their values, their warnings weren't printed. Such an ending may have a field, charge in its bands, next to no gap or rearranged atoms, as about half of those in a test of junctions did.", "warnings": ["Nothing tests whether the two crystals would react, or whether this interface could be grown. Other faces, endings or oxygen contents can give very different values."], "caution": "Some of these results are doubtful; see the notes after them.", "substrate": {"formula": "Nb3Si2", "space_group": "P4/mbm", "lattice_lengths_A": [6.72, 6.72, 3.497], "face": "(110)", "cells_in_the_ending": 1, "outer_planes_before_relaxing": "Si, Nb at 0.4 Å, Nb₂ at 1.2 Å, Nb at 1.9 Å", "bare_work_function_eV": 4.53}, "film": {"formula": "Pd", "space_group": "Fm-3m", "lattice_lengths_A": [3.897, 3.897, 3.897], "face": "(110)", "cells_in_the_ending": 1, "outer_planes_before_relaxing": "Pd, Pd at 1.4 Å, Pd at 2.8 Å", "bare_work_function_eV": 4.78}, "fit": "6 cells of Pd(110) on 2 of Nb₃Si₂(110), with [1-1-1] along [001], in 66.5 Å² and 114 atoms; the film is strained by +3.6% and −0.4% in the plane and −1.1% along its normal", "values": {"work_of_separation_J_per_m2": 5.31, "shortest_distance_across_A": 2.26, "contact_potential_eV": 0.26}, "standard_errors": {}, "definitions": {"work_of_separation_J_per_m2": "The energy to part the interface into two relaxed slabs, with the film still strained.", "shortest_distance_across_A": "The shortest distance between an atom of the substrate and one of the film.", "contact_potential_eV": "The film's work function less the substrate's, on the bare faces that join."}, "search": ["the learned potential PET-MAD, with D3's dispersion, relaxed 30 placings of 3 pairs of endings, and has a work of separation of 5.58 J/m² for this one", "Nb₃Si₂ ends, before relaxing and in one cell of its face, in Si, Nb at 0.4 Å, Nb₂ at 1.2 Å, Nb at 1.9 Å"], "other_endings": ["in the same DFT with Nb₃Si₂ ending in NbSi, Si at 1.2 Å, Nb at 1.6 Å, Nb₂ at 2.4 Å, which ranks 1.00 J/m² behind: contact potential +0.27 eV and work of separation 4.37 J/m²", "in the same DFT with Nb₃Si₂ ending in Nb₂Si₂, Si at 1.2 Å, Nb at 1.6 Å, Nb₂ at 2.4 Å, which ranks 1.34 J/m² behind: contact potential +0.31 eV and work of separation 3.97 J/m²"], "bonding": "shortest distance across 2.26 Å (Pd–Si, the film's atom first); contacts within 1.17 times their covalent radii and 0.7 Å of both atoms' shortest: Pd–Si 16.5 per nm² at 2.26–2.74 Å, Pd–Nb 31.6 per nm² at 2.49–3.17 Å", "structure": {"cell_A": [[6.995, 0.0, 0.0], [0.0, 9.503, 0.0], [0.0, 0.0, 38.4]], "symbols": "Nb Nb Si Si Si Nb Nb Nb Nb Si Nb Nb Si Si Si Nb Nb Nb Nb Si Nb Nb Si Si Si Nb Nb Nb Nb Si Nb Nb Si Si Si Nb Nb Nb Nb Si Nb Nb Si Si Si Nb Nb Nb Nb Si Nb Nb Si Si Si Nb Nb Nb Nb Si Pd Pd Pd Pd Pd Pd Pd Pd Pd Pd Pd Pd Pd Pd Pd Pd Pd Pd Pd Pd Pd Pd Pd Pd Pd Pd Pd Pd Pd Pd Pd Pd Pd Pd Pd Pd Pd Pd Pd Pd Pd Pd Pd Pd Pd Pd Pd Pd Pd Pd Pd Pd Pd Pd", "substrate_atoms": 60, "positions_from_the_learned_potential_A": [[1.75, 4.08, 7.16], [1.75, 0.67, 7.16], [6.99, 5.94, 6.76], [0.0, 8.32, 6.76], [6.99, 2.38, 7.98], [1.75, 7.13, 8.47], [6.99, 0.0, 9.24], [6.99, 4.75, 9.24], [1.75, 2.38, 10.02], [6.99, 7.13, 10.4], [1.75, 8.76, 11.61], [1.75, 5.5, 11.61], [0.0, 1.17, 11.61], [0.0, 3.58, 11.61], [0.0, 7.13, 12.82], [1.75, 2.38, 13.24], [0.0, 4.75, 13.98], [0.0, 0.0, 13.98], [1.74, 7.12, 14.73], [0.01, 2.38, 15.15], [1.75, 4.04, 16.29], [1.75, 0.71, 16.31], [6.96, 5.91, 16.43], [6.97, 8.33, 16.39], [0.11, 2.4, 17.56], [1.76, 7.14, 17.88], [0.04, 0.07, 18.76], [6.98, 4.72, 18.84], [1.91, 2.26, 19.49], [5.37, 8.47, 20.43], [5.25, 4.08, 7.16], [5.25, 0.67, 7.16], [3.5, 5.94, 6.76], [3.5, 8.32, 6.76], [3.5, 2.38, 7.98], [5.25, 7.13, 8.47], [3.5, 0.0, 9.24], [3.5, 4.75, 9.24], [5.25, 2.38, 10.02], [3.5, 7.13, 10.4], [5.25, 8.76, 11.61], [5.25, 5.5, 11.61], [3.5, 1.17, 11.61], [3.5, 3.58, 11.61], [3.5, 7.13, 12.82], [5.25, 2.38, 13.24], [3.5, 4.75, 13.98], [3.5, 0.0, 13.98], [5.26, 7.12, 14.73], [3.49, 2.38, 15.11], [5.25, 3.99, 16.3], [5.26, 0.76, 16.29], [3.52, 5.93, 16.37], [3.52, 8.31, 16.33], [3.43, 2.36, 17.45], [5.22, 7.17, 18.03], [3.56, 9.47, 18.65], [3.49, 4.71, 18.69], [5.19, 2.47, 19.17], [2.95, 7.1, 20.22], [1.94, 9.1, 31.64], [4.27, 8.31, 30.4], [1.94, 9.1, 29.0], [4.27, 8.31, 27.65], [1.93, 9.1, 26.32], [4.25, 8.29, 24.97], [1.87, 9.16, 23.6], [4.15, 8.2, 22.3], [1.89, 9.2, 20.76], [1.94, 4.35, 31.64], [4.27, 3.56, 30.4], [1.94, 4.35, 29.0], [4.27, 3.56, 27.65], [1.93, 4.35, 26.32], [4.28, 3.56, 24.92], [1.99, 4.34, 23.59], [4.27, 3.59, 22.02], [1.95, 4.64, 20.79], [4.27, 1.18, 31.64], [6.61, 0.39, 30.4], [4.27, 1.18, 29.0], [6.6, 0.39, 27.65], [4.27, 1.18, 26.32], [6.57, 0.38, 24.92], [4.26, 1.19, 23.64], [6.58, 0.28, 22.02], [4.16, 1.11, 21.04], [4.27, 5.93, 31.64], [6.61, 5.14, 30.4], [4.27, 5.94, 29.0], [6.6, 5.14, 27.65], [4.27, 5.93, 26.32], [6.61, 5.14, 24.98], [4.3, 5.86, 23.56], [6.7, 5.16, 22.32], [4.87, 5.86, 20.64], [6.6, 2.76, 31.64], [1.94, 1.97, 30.4], [6.61, 2.77, 29.0], [1.94, 1.97, 27.65], [6.6, 2.77, 26.32], [1.92, 1.98, 24.97], [6.58, 2.73, 23.63], [1.95, 2.02, 22.23], [6.78, 2.88, 21.04], [6.6, 7.52, 31.64], [1.94, 6.73, 30.4], [6.61, 7.52, 29.0], [1.94, 6.73, 27.65], [6.6, 7.52, 26.32], [1.94, 6.73, 24.98], [6.56, 7.53, 23.57], [1.91, 6.79, 22.34], [0.28, 7.06, 20.23]], "relaxed_positions_A": [[1.75, 4.08, 7.16], [1.75, 0.67, 7.16], [6.99, 5.94, 6.76], [0.0, 8.32, 6.76], [6.99, 2.38, 7.98], [1.75, 7.13, 8.47], [6.99, 0.0, 9.24], [6.99, 4.75, 9.24], [1.75, 2.38, 10.02], [6.99, 7.13, 10.4], [1.75, 8.76, 11.61], [1.75, 5.5, 11.61], [0.0, 1.17, 11.61], [0.0, 3.58, 11.61], [0.0, 7.13, 12.82], [1.75, 2.38, 13.24], [0.0, 4.75, 13.98], [0.0, 0.0, 13.98], [1.74, 7.11, 14.73], [0.0, 2.38, 15.15], [1.74, 4.02, 16.32], [1.75, 0.71, 16.3], [6.97, 5.91, 16.43], [6.97, 8.34, 16.4], [0.06, 2.38, 17.56], [1.76, 7.16, 17.89], [0.03, 0.05, 18.81], [6.95, 4.7, 18.85], [1.84, 2.28, 19.44], [5.38, 8.41, 20.48], [5.25, 4.08, 7.16], [5.25, 0.67, 7.16], [3.5, 5.94, 6.76], [3.5, 8.32, 6.76], [3.5, 2.38, 7.98], [5.25, 7.13, 8.47], [3.5, 0.0, 9.24], [3.5, 4.75, 9.24], [5.25, 2.38, 10.02], [3.5, 7.13, 10.4], [5.25, 8.76, 11.61], [5.25, 5.5, 11.61], [3.5, 1.17, 11.61], [3.5, 3.58, 11.61], [3.5, 7.13, 12.82], [5.25, 2.38, 13.24], [3.5, 4.75, 13.98], [3.5, 0.0, 13.98], [5.25, 7.12, 14.73], [3.49, 2.37, 15.13], [5.25, 4.0, 16.32], [5.25, 0.74, 16.32], [3.51, 5.91, 16.39], [3.51, 8.32, 16.34], [3.45, 2.35, 17.5], [5.22, 7.15, 18.05], [3.57, 9.47, 18.7], [3.5, 4.69, 18.76], [5.2, 2.46, 19.23], [2.95, 7.1, 20.23], [1.92, 9.11, 31.72], [4.25, 8.32, 30.48], [1.92, 9.12, 29.08], [4.25, 8.32, 27.73], [1.91, 9.11, 26.4], [4.23, 8.31, 25.03], [1.84, 9.18, 23.65], [4.15, 8.22, 22.37], [1.87, 9.19, 20.79], [1.92, 4.36, 31.72], [4.25, 3.57, 30.48], [1.92, 4.37, 29.08], [4.25, 3.57, 27.73], [1.91, 4.36, 26.4], [4.26, 3.56, 24.98], [1.99, 4.35, 23.64], [4.27, 3.61, 22.04], [1.93, 4.64, 20.84], [4.25, 1.19, 31.72], [6.58, 0.4, 30.48], [4.25, 1.2, 29.08], [6.58, 0.4, 27.73], [4.24, 1.2, 26.4], [6.55, 0.39, 24.98], [4.23, 1.2, 23.7], [6.55, 0.31, 22.04], [4.15, 1.09, 21.09], [4.25, 5.95, 31.72], [6.58, 5.16, 30.48], [4.25, 5.95, 29.08], [6.58, 5.16, 27.73], [4.24, 5.95, 26.4], [6.6, 5.16, 25.05], [4.3, 5.87, 23.63], [6.7, 5.18, 22.4], [4.87, 5.88, 20.7], [6.58, 2.78, 31.72], [1.92, 1.99, 30.48], [6.58, 2.78, 29.08], [1.91, 1.99, 27.73], [6.58, 2.78, 26.4], [1.91, 2.0, 25.03], [6.58, 2.75, 23.69], [1.95, 2.03, 22.24], [6.77, 2.92, 21.11], [6.58, 7.53, 31.72], [1.92, 6.74, 30.48], [6.58, 7.53, 29.08], [1.91, 6.74, 27.73], [6.58, 7.53, 26.4], [1.92, 6.75, 25.03], [6.55, 7.55, 23.62], [1.92, 6.8, 22.38], [0.3, 7.0, 20.25]], "largest_force_eV_per_A": 0.058}, "notes_on_the_results": {"warnings": ["The interface has rearranged, moving an atom of Si in Nb₃Si₂ by 2.1 Å. The work includes that, and another search could end elsewhere."]}, "run_times": ["structure search with the learned potential PET-MAD and D3 (114 atoms): 271 s on 16 vCPUs (AMD EPYC).", "r²SCAN+rVV10 relaxation of a slab in our DFT code, 7 runs (54 to 114 atoms): 40 to 406 s each on 16 vCPUs (AMD EPYC, Intel Xeon).", "r²SCAN+rVV10 single point of a slab in our DFT code, 7 runs (54 to 114 atoms): 32 to 354 s each on 16 vCPUs (AMD EPYC, Intel Xeon)."]}